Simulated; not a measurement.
{"formula": "C12H22N2O2S2", "space_group": "P-1", "property": "lattice thermal conductivity", "of": {"temperature_K": 600}, "method": {"name": "the phonons' Boltzmann equation with three-phonon, four-phonon and isotope scattering, and wave-like tunnelling between branches, on forces from r²SCAN+rVV10", "program": "The DFT code, phono3py 4.13 and FourPhonon 1.3, with our own scripts for the force constants", "known_error": "In our tests near 300 K, some in PBEsol, crystals that were too anharmonic for this method or had imaginary modes came out at 0.3 to 4 times the measured value."}, "notes": ["An element's sites are numbered in the order in which the structure lists them.", "Wavevectors q are in the reciprocal axes of the conventional cell.", "The remaining notes are on the crystal's structure and ground state.", "In a crystal of molecules, the gap in r²SCAN+rVV10 was typically 35 to 45% narrower than by G₀W₀ in our tests."], "caution": "Some of these results are doubtful; see the notes after them.", "values": {"conductivity_W_per_m_K": null}, "structure": {"cell": {"a": 5.673, "b": 7.473, "c": 8.269, "alpha": 105.07, "beta": 96.26, "gamma": 92.33}, "sites": [["C", "2i", 0.0061, 0.3238, 0.175], ["C", "2i", 0.1489, 0.3485, 0.4701], ["C", "2i", 0.1534, 0.7917, 0.1283], ["C", "2i", 0.1992, 0.6699, 0.9575], ["C", "2i", 0.2347, 0.5351, 0.5943], ["C", "2i", 0.4014, 0.0235, 0.7658], ["H", "2i", 0.0007, 0.7339, 0.1724], ["H", "2i", 0.0695, 0.2572, 0.5374], ["H", "2i", 0.1128, 0.9305, 0.1187], ["H", "2i", 0.2202, 0.5269, 0.9648], ["H", "2i", 0.2538, 0.9836, 0.6645], ["H", "2i", 0.2949, 0.2812, 0.4099], ["H", "2i", 0.3229, 0.6223, 0.5275], ["H", "2i", 0.3609, 0.5137, 0.6952], ["H", "2i", 0.3668, 0.7168, 0.923], ["H", "2i", 0.3348, 0.0897, 0.8842], ["H", "2i", 0.493, 0.9008, 0.7764], ["O", "2i", 0.1985, 0.2689, 0.1323], ["N", "2i", 0.0311, 0.6274, 0.6605], ["S", "2i", 0.3974, 0.8187, 0.2945]], "relaxed_in": "r²SCAN+rVV10", "starting_structure": "a measured one from the Crystallography Open Database"}, "ground_state": {"method": "r²SCAN+rVV10", "program": "dft", "energy_above_hull_meV_per_atom": 124, "magnetic_order": "none"}, "notes_on_the_results": {"notes": ["The conductivity isn't settled, since the calculation gives its phonons a mean width of 35.2% of their frequencies, counting none as over 100%, which is too wide for the method, whose limit is 8%. That width may be the method's error, since the crystal has stiff bonds, with phonons up to 3148 cm⁻¹, and where such bonds swing, as in a molecular ion, this method can overstate four-phonon scattering. Without four-phonon scattering, whose calculated rates are unsure once they are so high, the mean width would be 4.5%. The fitted force constants give no imaginary phonon.", "Much of the heat would pass by tunnelling between modes, which this method overestimates in a crystal of weakly bound layers, chains or molecules. The solution itself came to 3.62 W/(m K), as a mean over directions. That and the figures below may be far off, and count as no values. In our tests, crystals that were too anharmonic mostly came out at 0.4 to 0.9 times their measured conductivities, but CuI at 4 times. The force constants were fitted to the forces in 142 randomly displaced supercells, with Born charges found by perturbation theory with r²SCAN.", "By direction, the solution came to 3.79 W/(m K) along a, 3.80 along b and 3.68 along c, and its principal values are 2.78, 3.84 and 4.24. The lowest lies 36° from the normal to a and b. The lowest isn't settled, since much of it is tunnelling between modes, which this method overestimates across weakly bound layers or chains. The middle principal value, 3.84, may be too high, since 98% of it is tunnelling between modes, which this method overestimates across weakly bound chains or molecules.", "The heat capacity is 2.84 MJ/(m³ K). In displacements as large as classical thermal motion's, the cubic forces are 18% of the harmonic ones. The strongest bonds set that figure, which says little of a loosely held atom. Over all the modes, most of which carry little heat, the phonons' widths are on average 35.2% of their frequencies, and would be 4.5% without four-phonon scattering. Four-phonon collisions make 51% of the scattering of those that carry the heat.", "Half of the heat is carried by phonons below 36 cm⁻¹, and nine tenths below 94, in a spectrum that reaches 3148 and whose widest gap runs from 1655 to 2983. Half is carried by free paths of over 2.7 nm, in modes that hold 0.26% of the heat capacity. Half is carried by phonons that are faster than 2.4 km/s, and half by those that live longer than 0.90 ps. These medians follow whichever modes still carry the heat, so more scattering can raise them.", "By frequency, 55% of the heat is carried below 40 cm⁻¹, and from there, in steps of 20 cm⁻¹, the shares are 27, 6, 3, 2, 0, 1, 0 and 0%, with 5% above 200. By branch, counted from the lowest at each wavevector, the first 6 carry 23, 37, 21, 3, 3 and 2%, and the other 114 together 12%.", "These are the 8 modes with the largest shares of the heat on this mesh of 125 wavevectors, each with its number of equivalent wavevectors, its frequency, speed and lifetime, and their joint share: branch 2 at q = (0, 0, 1/5), ×2, 23 cm⁻¹, 2.7 km/s, 3.2 ps, 7.8%; branch 3 at q = (1/5, 0, 0), ×2, 46 cm⁻¹, 3.1 km/s, 1.2 ps, 6.3%; branch 2 at q = (0, 1/5, 0), ×2, 23 cm⁻¹, 2.9 km/s, 2.0 ps, 6.2%; branch 2 at q = (1/5, 0, 0), ×2, 33 cm⁻¹, 2.7 km/s, 1.3 ps, 5.0%; branch 2 at q = (0, 1/5, −1/5), ×2, 29 cm⁻¹, 2.6 km/s, 1.7 ps, 4.3%; branch 3 at q = (0, 1/5, 0), ×2, 32 cm⁻¹, 3.5 km/s, 0.91 ps, 4.2%; branch 1 at q = (1/5, 0, 0), ×2, 24 cm⁻¹, 2.3 km/s, 1.5 ps, 4.1%; branch 3 at q = (0, 1/5, −1/5), ×2, 41 cm⁻¹, 3.5 km/s, 0.89 ps, 4.0%. The modes nearest Γ also stand for the longer waves that the mesh misses, so their shares, and those of the lowest frequencies, depend on the mesh. The four-phonon rates are sampled at random, so the lifetime and share of a mode that is scattered mostly that way can be far off.", "It would be 6% higher without four-phonon scattering, the same with one isotope of each element, and the same by relaxation times. Tunnelling between modes gives 98% of it, or 3.5 W/(m K), which is left out of the shares of the heat above. In grains of 100 nm, whose walls scatter every phonon, it is 3.61 W/(m K), or 100% as much. That includes 3.5 W/(m K) of tunnelling, which was calculated again with the walls' scattering added to the modes' widths. Of the heat in those grains, tunnelling aside, half is carried below 38 cm⁻¹ and nine tenths below 96, and the lowest three branches carry 80%. Tunnelling isn't calculated again for the mean values without four-phonon scattering and with one isotope of each element, but is held at 3.5 W/(m K).", "By the fitted force constants, the lowest optical mode at Γ is 59 cm⁻¹, with 56% of its kinetic energy on S, 26% on C (10% on C3) and 12% on O; and the lowest mode of the waves that double the cell, at q = (0, 1/2, 0), is 38 cm⁻¹, with 40% of its kinetic energy on C, 29% on S and 17% on O. Under 40 cm⁻¹ the fit can be off by tens of cm⁻¹, and can hide a weak instability. A mode can be low because its atoms are heavy, so these shares needn't show which atom is held most loosely.", "At 600 K its phonons are strongly damped. Heat then also shifts their frequencies, which is left out, and can change the value by a third or more. The widths and the four-phonon share may be too high, and the conductivity too low, since the crystal has stiff bonds, with phonons up to 3148 cm⁻¹, and where such bonds swing, as in a molecular ion, this method can overstate four-phonon scattering. Hydrogen's zero-point motion is large, and its effect on the force constants is left out. In our test, r²SCAN gave LiH 1.5 times its measured conductivity, and NaH 3 times a pressed pellet's.", "A separate calculation of its harmonic spectrum, by frozen waves, found no imaginary mode at its own wavevectors.", "The remaining notes are on the crystal's structure and ground state.", "Its volume ends 6% smaller than in the measured structure from which it began. The calculation leaves out thermal and zero-point expansion."]}, "run_times": {"this_property": ["Drawing of randomly displaced supercells: 11 s on 4 vCPUs (AMD EPYC).", "r²SCAN+rVV10 single point, 146 runs: from 6 s (120 atoms, 4 k-points) to 37 s (200 atoms, 4 k-points) on 16 vCPUs (Intel Xeon), summing to 35 min.", "r²SCAN DFPT permittivity and Born charges with their ground state (40 atoms, 36 k-points, further k-points of its own for the field's response): 22 s on 16 vCPUs (Intel Xeon).", "phono3py and FourPhonon, phonon Boltzmann transport with three-phonon scattering and randomly sampled four-phonon processes, after a fit of force constants to given forces (40 atoms, 125 three-phonon q-points): 93 min on 16 vCPUs (Intel Xeon).", "Together these used 34 vCPU-hours."]}}